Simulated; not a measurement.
{"formula": "Sc2Pt2Al", "space_group": "C2/c", "property": "electric field gradients and quadrupole couplings", "method": {"name": "r²SCAN", "program": "dft", "known_error": "These runs use's own PAW data, which differ from the ground state's."}, "notes": ["The gradients are for atoms at rest. Vzz is the tensor's principal value of largest size. A coupling is the size of eQVzz/h, for the isotope's tabulated quadrupole moment Q (Stone, IAEA, INDC(NDS)-0833, 2021).", "Spin–orbit coupling is left out, which can move the gradients at and beside Pt. In our tests it moved some heavy elements' by next to nothing, and Bi's in Bi₂Se₃ by over half.", "We haven't compared a gradient at Pt with measurement, so the known error doesn't cover it."], "caution": "Some of these results are doubtful; see the notes after them.", "values": {"sites": {"Sc": {"Vzz_1e21_V_per_m2": 2.16, "asymmetry": 0.91, "isotope": "45Sc", "quadrupole_coupling_size_MHz": 11.5, "highest_NQR_line_MHz": 2.24}, "Pt": {"Vzz_1e21_V_per_m2": 29.8, "asymmetry": 0.66, "Vzz_axis": "at 79° to its shortest bond (to Al)"}, "Al": {"Vzz_1e21_V_per_m2": -2.3, "asymmetry": 0.36, "isotope": "27Al", "quadrupole_coupling_size_MHz": 8.15, "highest_NQR_line_MHz": 2.39}}}, "structure": {"cell": {"a": 9.597, "b": 5.202, "c": 7.576, "beta": 104.94}, "sites": [["Sc", "8f", 0.1514, 0.1531, 0.151], ["Pt", "8f", 0.1293, 0.362, 0.5018], ["Al", "4e", 0, 0.6675, 0.25]], "relaxed_in": "r²SCAN", "starting_structure": "a calculated one from the Alexandria database"}, "ground_state": {"method": "r²SCAN", "program": "dft", "energy_above_hull_meV_per_atom": 81, "magnetic_order": "none"}, "notes_on_the_results": {"notes": ["By Löwdin's projections in the DFT code, Pt's d orbitals hold 9.01 electrons, and dxy + dx²−y² − (dxz + dyz)/2 − dz² is −0.07, with z along the axis of Vzz. These counts move charge from anions to cations, so they compare only between sites with like neighbours, and to about 0.03 electron. A positive imbalance makes Vzz more positive, but uneven p orbitals, which aren't counted, often outweigh it.", "The gradient at Pt is what is left of large parts that cancel.", "At Sc and Al, a coarser mesh of k-points may change the gradient by up to a quarter, or by 0.04 × 10²¹ V/m² where it is small.", "Where the asymmetry is near 1, Vzz's sign and axis say little."]}, "run_times": {"this_property": ["r²SCAN single point with electric field gradients (10 atoms, 2,304 k-points): 73 s on 16 vCPUs (Intel Xeon).", "r²SCAN single point with electric field gradients on a coarser k-mesh as a check (10 atoms, 1,152 k-points): 2.5 min on 4 vCPUs (Intel Xeon).", "r²SCAN single point (10 atoms, 480 k-points): 27 s on 16 vCPUs (Intel Xeon).", "Together these used 37 vCPU-minutes."]}}